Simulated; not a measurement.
{"formula": "Sr2RhPtIn4", "space_group": "Amm2", "property": "optical response and colour of a metal", "method": {"name": "r²SCAN", "program": "dft", "known_error": "In our tests on 21 metals, its reflectance near 633 nm missed the measured one by 4 percentage points in the median, but by 19 to 28 in copper, TiN and AuAl₂, and in an earlier test by 38 in VN."}, "notes": ["The spectrum is that of independent particles, without local fields or spin–orbit coupling. The free electrons' damping isn't calculated, but taken as 0.1 eV. The transitions between bands are smeared by 0.1 eV, and their lifetimes, which would smooth peaks and dips, are left out.", "A reflectance is a flat surface's at normal incidence, and the colour is that of its mirror reflection in daylight. They and ε are means over polarisations. The film is free-standing and has that mean ε, and the sunlight is AM1.5G. The sphere is far smaller than the wavelength, and a value for a range is a mean over photon energy. The dip is the lowest clear local minimum from 390 to 750 nm, and its place is only rough.", "The lowest plasmon is taken as the first energy at which ε₁ rises through zero with an ε₂ under 2, or under 5 if that zero is sharp. The strongest peak of energy loss can lie far higher. Over 8 eV ε₁ often grazes zero, so the plasmon can be many eV wide, and another zero could have counted. Its energy hasn't been tested against measurement."], "structure": {"cell": {"a": 7.958, "b": 4.478, "c": 10.948}, "sites": [["Sr", "2a", 0, 0, 0], ["Sr", "2b", 0.5, 0, 0.1178], ["Rh", "2a", 0, 0, 0.2755], ["Pt", "2b", 0.5, 0, 0.8381], ["In", "4c", 0.1922, 0, 0.714], ["In", "4c", 0.3013, 0, 0.4013]], "relaxed_in": "r²SCAN", "starting_structure": "a calculated one from the Open Quantum Materials Database"}, "values": {"unscreened_plasma_energy_of_free_electrons_eV": 4.29, "least_unscreened_plasma_energy_over_polarisations_eV": 3.44, "polarisation_of_plasmon_and_onset": "along a", "lowest_plasmon_eV": 11.63, "interband_onset_eV": null, "reflectance_percent": {"450 nm": 48, "550 nm": 46, "633 nm": 52, "650 nm": 55}, "permittivity_at_633_nm": {"ε1": -2.3, "ε2": 12}, "dip_in_reflectance": {"wavelength_nm": 570, "reflectance_percent": 46}, "interband_ε2": {"0.5 eV": 46, "0.75 eV": 36, "1 eV": 23, "1.25 eV": 26, "1.5 eV": 18, "2 eV": 11, "3 eV": 11, "5 eV": 4.4}, "plasmonic_quality_−ε1/ε2_at_633_nm": 0.2, "colour_CIELAB": {"L*": 74, "a*": 3, "b*": -1, "C*": 3}, "sunlight_absorbed_by_an_opaque_piece_percent": 42, "daylight_through_a_10_nm_film_percent": 33, "width_of_hyperbolic_range_eV": 0.0, "absorption_of_a_small_sphere_in_water_um2_per_um3": {"400 to 700 nm": 20, "700 to 1350 nm": 6.4}, "mean_interband_ε2_from_800_to_2500_nm": 28}, "ground_state": {"method": "r²SCAN", "program": "dft", "energy_above_hull_meV_per_atom": 0, "magnetic_order": "none"}, "notes_on_the_results": {"notes": ["The free electrons' plasma energy is 4.29 eV (4.9 along a, 4.4 along b and 3.4 along c). The plasmon is given for light polarised along a, where the crystal conducts best. That polarisation's ε₁ first rises through zero at 2.22 eV, but with an ε₂ of 9.5 that is too damped to count as a plasmon. The lowest zero that is sharp, or has little loss, is the plasmon at 11.63 eV.", "For light polarised along a, the ε₂ of the transitions between bands is already over 1 at 0.3 eV, the lowest energy that is looked at, so no onset is given. A clear window, in which it stays under 1 just above the plasmon, is looked for only where the plasmon lies under 5 eV.", "At 633 nm, by axis, ε is −3.7 + 8.9i along a, −6.4 + 10i along b and 3.4 + 15i along c. Depending on the polarisation, it reflects 51% along a, 59% along b and 46% along c, a contrast of 13 points.", "The absorption of a small sphere of it in water has no strong, clear peak between 0.5 and 5 eV, but rises to 102 μm² per μm³ by 5 eV. The sphere's plasmon needs ε₁ near −3.5 and a small ε₂.", "From 1.43 eV to 3.23 eV, ε₁ is negative for one polarisation and positive for another, and that is the widest of several such stretches. But to count as hyperbolic it has to be larger in size than ε₂ in both, and no such range is 0.05 eV wide. Within that stretch it comes nearest at 2.07 eV, where ε is −1.7 + 8.9i along a, −2.9 + 10i along b and 4.3 + 16i along c."]}, "run_times": {"this_property": ["r²SCAN single point with independent-particle optics (8 atoms, 288 k-points, 75 empty bands, k·p interpolation between the k-points): 54 min on 4 vCPUs (AMD EPYC)."]}}